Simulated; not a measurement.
{"series": "Crystals of M(C12H20P)2 (C12H20P is CC(C)(C)c1ccc(C(C)(C)C)[p-]1)", "what_changes": "the metal M, or the crystal's form", "about": "These values are gathered from the members' own records, and the series may have further members that aren't given here. A pair of members is compared in the methods that have both. The methods disagree on it if two put it in opposite orders, each by more than any stated margin, and it's otherwise too close to tell if one is within that margin. Signs are counted likewise. A percentage is null where the mean size is within the margin. Agreement between methods doesn't show that they're right.", "quantities": [{"quantity": "the static energy of sublimation, in kJ/mol", "methods_and_checks": ["Plane-wave PAW DFT in VASP 6.6.1, at 520 eV, without spin–orbit coupling. rev-vdW-DF2 relaxed the crystal, with its cell and in its starting symmetry unless a mode at Γ proved clearly unstable, and the free molecule. r²SCAN-D4, r²SCAN+rVV10 and, in all but the dearest crystals, PBE0-D4 are single points on those structures. The compound is taken to stay this crystal and to evaporate whole: melting, other crystal forms, the loss of a ligand and decomposition weren't calculated, so a value doesn't show that it can be sublimed. In a check against measurements, rev-vdW-DF2 met our marks for enthalpies and temperatures, but missed our mark for changes between like compounds. They're mostly halides, carbonyls, cyclopentadienyls and β-diketonates, with no amide or alkoxide. Some vibrations, single points and gases' shapes were redone after its first scores. On 69 measured crystals the enthalpy's mean error was 13% in rev-vdW-DF2, 13% in r²SCAN-D4, 19% in r²SCAN+rVV10 and 11% in PBE0-D4, with biases of +8%, +3%, +17% and +3%. Part of that is the measurements', as two of one compound differ by 13% on average, in the 39 that have several. In rev-vdW-DF2 the change between 92 like pairs was off by 14 kJ/mol (81% of its mean size), with the right sign in 40 of the 53 changes of 10 kJ/mol or more. On 29, the kelvins at which a measured pressure is reached were off by 8%, 12%, 8% and 12%, in that order of methods, and the pressures by a mean 1.0, 1.6, 1.0 and 1.7 powers of ten. For the 16 metal-organics, hypothetical packings included, log10 of the calculated pressure over the measured one averaged +1.2, +1.9, +0.1 and +2.4, and 9 M(acac)3's entropies of sublimation were 12 to 20% too high, which r²SCAN+rVV10's high enthalpies offset. Hypothetical packings were off by 24% in 25 enthalpies and 15% in 6 temperatures, in rev-vdW-DF2. The worst temperature, ZrBr4's, was off by -44%."], "members": [{"member": "Sn(C12H20P)2 in P2_1/c, COD 7110555", "rev-vdW-DF2": 142.2, "r²SCAN-D4": 119.4, "r²SCAN+rVV10": 140.9, "PBE0-D4": 118.3}, {"member": "Pb(C12H20P)2 in P2_1/c, COD 7110554", "rev-vdW-DF2": 143.2, "r²SCAN-D4": 122.5, "r²SCAN+rVV10": 143.3, "PBE0-D4": 121.6}], "agreement": {"margin": 2.0, "all methods": {"on_each_member's_sign": {"agree": 2, "disagree": 0}, "on_each_pair's_order": {"agree": 0, "disagree": 0, "too_close_to_tell": 1}}, "r²SCAN-D4 against rev-vdW-DF2": {"on_each_member's_sign": {"agree": 2, "disagree": 0}, "on_each_pair's_order": {"agree": 0, "disagree": 0, "too_close_to_tell": 1}, "mean_difference": -21.7, "mean_absolute_difference_as_percent_of_the_mean_size": 15.2, "mean_absolute_difference_in_changes_between_members_as_percent_of_their_mean_size": null}, "r²SCAN+rVV10 against rev-vdW-DF2": {"on_each_member's_sign": {"agree": 2, "disagree": 0}, "on_each_pair's_order": {"agree": 0, "disagree": 0, "too_close_to_tell": 1}, "mean_difference": -0.6, "mean_absolute_difference_as_percent_of_the_mean_size": 0.5, "mean_absolute_difference_in_changes_between_members_as_percent_of_their_mean_size": null}, "PBE0-D4 against rev-vdW-DF2": {"on_each_member's_sign": {"agree": 2, "disagree": 0}, "on_each_pair's_order": {"agree": 0, "disagree": 0, "too_close_to_tell": 1}, "mean_difference": -22.7, "mean_absolute_difference_as_percent_of_the_mean_size": 15.9, "mean_absolute_difference_in_changes_between_members_as_percent_of_their_mean_size": null}}}]}